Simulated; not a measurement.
{"formula": "TiRu", "space_group": "Pm-3m", "property": "relaxed structure and ground state", "method": {"name": "BLYP", "program": "dft", "in_general": "The crystal is relaxed with density functional theory in a plane-wave PAW code, using BLYP, a GGA functional, with spin. DFT starts from a learned potential's guess (PET-MAD or PET-OMat) where that lies near the starting structure, and from the starting structure too where the guess goes far. A few collinear magnetic orders are tried wherever a moment survives, and the relaxation keeps the starting symmetry unless such an order lowers it. All this is at 0 K, for perfectly ordered crystals, without zero-point energy, spin–orbit coupling, a Hubbard U or long-range dispersion forces."}, "values": {"volume_Å3_per_atom": 15.16, "density_g_per_cm3": 8.16, "formation_energy_eV_per_atom": -0.776, "band_gap_eV": 0.0, "magnetic_order": "none"}, "structure": {"cell": {"a": 3.118}, "sites": [["Ti", "1a", 0, 0, 0], ["Ru", "1b", 0.5, 0.5, 0.5]], "relaxed_in": "BLYP", "starting_structure": "a measured one from the Crystallography Open Database", "before_relaxation": {"space_group": "Pm-3m", "cell": {"a": 3.07}, "sites": [["Ti", "1a", 0, 0, 0], ["Ru", "1b", 0.5, 0.5, 0.5]]}}, "measured": ["Measured at an unlisted temperature: a = 3.070 Å (Russian Metallurgy, page 155, 1973; COD 1537946). The relaxed volume is 4.8% larger."], "notes_on_the_results": {"notes": ["Relaxed TiRu: space group Pm-3m, 2 atoms in the primitive cell, 15.16 Å³ per atom, 8.16 g/cm³", "Neighbours: Ti has 8 Ru at 2.70 Å and 6 Ti at 3.12 Å. Ru has 8 Ti at 2.70 Å and 6 Ru at 3.12 Å.", "Formation energy: −0.776 eV per atom, from hcp Ti (space group P6_3/mmc) and hcp Ru (space group P6_3/mmc).", "Magnetism: no moments. No lower state came from starting with parallel spins.", "Band gap (BLYP): none, so it is a metal. Its electrons could fill whole bands, but these overlap the next by at least 1.44 eV. The density of states at the Fermi level, averaged over about 0.1 eV, is 0.29 per eV per atom."]}, "run_times": {"this_calculation": ["BLYP single point, 4 runs (2 atoms): from 2 s (2,048 k-points, light settings) to 3 s (2,048 k-points, spin-polarised, light settings) on 4 vCPUs, summing to 11 s.", "BLYP relaxation, 2 runs (2 atoms): 4 s (3,456 k-points, 5 steps) and 4 s (6,912 k-points, 4 steps) on 4 vCPUs.", "BLYP single point with band energies (2 atoms, 1,458 k-points, bands at 231 k-points): 3 s on 4 vCPUs (Intel Xeon).", "Together these used 88 vCPU-seconds."]}}